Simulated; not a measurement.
{"formula": "Ba3Ho2Cu2PtO10", "space_group": "C2/m", "property": "Bader charges", "method": {"name": "r²SCAN+U (U = 3 eV on Cu), with Bader's analysis of the density", "program": "our DFT code", "known_error": "In our tests on ten compounds of lanthanides with 4f in the core, our DFT code's charge on the lanthanide was 0.03 to 0.08 e higher than VASP's, and no other element's differed by more."}, "notes": ["Sites are numbered by element in the order of the structure's list, and are given only where an element's atoms differ by 0.05 e or more.", "A Bader charge is not an oxidation state: in a salt it's usually smaller, and in an alloy it also counts how the atoms share the space.", "Our own script averages the atoms' charges, and gives any maximum of the density on a bond between two like atoms of a non-metal or metalloid to those atoms.", "The values leave out spin–orbit coupling.", "The remaining notes are on the crystal's structure and ground state.", "Ho is calculated as trivalent, with its 4f electrons held in the core, so their moment and levels are left out. Its PAW file is pslibrary's, regenerated with an added f projector that was set by agreement with VASP.", "The ground state's band edges weren't searched for again with spin–orbit coupling, so its gap with that may be too wide. VASP's runs for spin–orbit coupling didn't start from the ground state's filling of the orbitals, and with a U they may have ended in others.", "In our tests on ten oxides and oxychlorides of divalent Cu, the gap in r²SCAN with a U missed measured ones by 0.4 eV on average, and was from 1.0 too narrow to 0.4 too wide.", "With spin–orbit coupling a gap in r²SCAN+U is usually too narrow, so it needn't be nearer the real one than the gap without.", "The ground state's values with spin–orbit coupling are our DFT code's without it, plus the changes that VASP finds in r²SCAN+U, since our DFT code can't add it with our PAW files that hold 4f electrons in the core.", "r²SCAN+U can choose the wrong magnetic order, or give one to a crystal that really has none.", "Where Cu is beyond divalent, the gap and the moments can be false: r²SCAN with a U gave both to LaCuO₃, whose films are paramagnetic metals (Wang et al., arXiv:2504.07369, 2025)."], "structure": {"cell": {"a": 12.464, "b": 5.811, "c": 7.364, "beta": 105.7}, "sites": [["Ba", "2a", 0, 0, 0], ["Ba", "4i", 0.1522, 0, 0.5374], ["Ho", "4i", 0.3107, 0, 0.1259], ["Cu", "4i", 0.4092, 0, 0.797], ["Pt", "2d", 0, 0.5, 0.5], ["O", "4i", 0.3333, 0, 0.4521], ["O", "8j", 0.0184, 0.2802, 0.7199], ["O", "8j", 0.1836, 0.2707, 0.1268]], "relaxed_in": "r²SCAN+U (U = 3 eV on Cu)", "starting_structure": "a calculated one from the Materials Project"}, "values": {"mean_charges_e": {"Ba": 1.58, "Ho": 2.16, "Cu": 1.05, "Pt": 1.45, "O": -1.26}, "charges_of_unlike_sites_e": {"O1": -1.24, "O2": -1.19, "O3": -1.35}, "mean_basin_volumes_Å3": {"Ba": 22.5, "Ho": 13.0, "Cu": 10.4, "Pt": 11.8, "O": 13.0}}, "ground_state": {"method": "r²SCAN+U", "program": "our DFT code", "energy_above_hull_meV_per_atom": 0, "magnetic_order_without_4f_moments": "antiferromagnetic"}, "run_times": {"this_property": ["Our DFT code, r²SCAN+U single point with Bader charges (18 atoms, 162 k-points, spin-polarised): 77 s on 16 vCPUs (AMD EPYC)."]}}